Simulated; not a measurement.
{"formula": "Ca2MgO3", "space_group": "P-3m1", "property": "band gap under pressure", "method": {"name": "r²SCAN, from cells of slightly less and more volume with the shape and atoms relaxed, at 0 K", "program": "dft", "known_error": "In our tests of r²SCAN on nine mostly stiff crystals without moments, the gap's dE/d ln V was on average 1.0 eV from the measured one and its dE/dP 7 meV per GPa, though a soft crystal's error per GPa can be many times that."}, "notes": ["The remaining notes are on the crystal's structure and ground state.", "The gap in r²SCAN is typically 20 to 30% too narrow, by our tests."], "caution": "Some of these results are doubtful; see the notes after them.", "values": {"gap_slope_with_pressure_meV_per_GPa": -4.9, "gap_slope_with_log_volume_eV": 0.63, "least_direct_gap_slope_with_log_volume_eV": null, "hydrostatic_bulk_modulus_GPa": 129}, "structure": {"cell": {"a": 3.257, "c": 7.999}, "sites": [["Ca", "2d", "1/3", "2/3", 0.323], ["Mg", "1a", 0, 0, 0], ["O", "1b", 0, 0, 0.5], ["O", "2d", "1/3", "2/3", 0.8536]], "relaxed_in": "r²SCAN", "starting_structure": "a calculated one from the Open Quantum Materials Database"}, "ground_state": {"method": "r²SCAN", "program": "dft", "energy_above_hull_meV_per_atom": 80, "band_gap_eV": 4.6, "magnetic_order": "none"}, "notes_on_the_results": {"notes": ["With 2% less and more volume (steps of 0.02 in ln V), and the shape and atoms relaxed, the pressure changes by +2.68 and −2.46 GPa, which is a bulk modulus of 129 GPa. Each 1% of volume changes a by 0.35% and c by 0.31%.", "The r²SCAN gap changes by −14 meV when squeezed and by +11 meV when stretched, so dE/d ln V is 0.63 eV and dE/dP is −4.9 meV per GPa.", "The least direct gap changes by +51 meV when squeezed and by −164 meV when stretched. Those make no single slope. The squeezed side alone gives a dE/d ln V of −2.54 eV and the stretched side −8.19, and neither counts as a result.", "A slope of under 1 eV in the volume is within the method's error, so even its sign is unsure."]}, "run_times": {"this_property": ["r²SCAN relaxation in a fixed cell, 5 runs (6 atoms, 576 k-points): from 8 s (1 step) to 17 s (4 steps) on 4 vCPUs (AMD EPYC), summing to 61 s.", "r²SCAN single point with band energies, 3 runs (6 atoms, 144 k-points, bands at 51 k-points): 6 to 7 s each on 4 vCPUs (AMD EPYC), summing to 20 s.", "Together these used 5.4 vCPU-minutes."]}}